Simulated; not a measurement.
{"material": "amorphous Zn₂₈In₂₅Sn₂₅Hf₂₂ oxide", "family": "amorphous oxide semiconductors", "design": {"base": "Sn", "second": "Hf", "second_percent": 22, "third": "Zn", "third_percent": 28, "fourth": "In", "fourth_percent": 25}, "nominal_atomic_percent": {"Hf": 8.48, "In": 9.63, "O": 61.46, "Sn": 9.63, "Zn": 10.79}, "method": "One cell of this glass, which learned potentials quenched from the melt and DFT then relaxed. One cell's values scatter about the glass's. Springs kept the hot anions from pairing. So fast a quench leaves more disorder than a real glass has, and the composition may really crystallise or unmix. VASP then calculated the cells in r²SCAN+rVV10 at one k-point, without spin. A cell counts as relaxed if no force is over 0.15 eV/Å. A learned potential proposes how the ions follow a strain or a field, and directions in which it slides are pinned. That can leave one cell's modulus a fifth too high. The moduli are Voigt's averages, an upper bound. Neighbours are counted within 1.32 times the cation's usual distance to its three nearest anions, and their means are over the cations. The mean bond length averages each kind of bond's median. The formation energy is from the elements' crystals and molecules, whose runs had their own cutoff and k-meshes, with no correction. The electrons' responses are plain r²SCAN's. ε∞ is from our DFT code, by perturbation theory on a 3×3×3 mesh, with the cells as VASP had relaxed them. The ions' part of κ is VASP's, with Born charges from a finite field at one k-point. The spectrum is VASP's, of independent electrons on a 3×3×3 mesh, with the empty bands raised by HSE06's shift. Tauc's line is fitted where α is 30,000 to 200,000 per cm, and no gap is given where it ends well below the cells' lowest transitions. The index is at 633 nm, from our DFT code's ε∞, with that spectrum's dispersion.", "check_against_measurements": {"summary": "Against measurements on dense films and bulk glasses of oxides and oxynitrides, this method's mean error, and its root-mean-square error in a change, were: density 1% low and 5% (45 cases); Young's modulus 18% low and 21% (29 cases); index 1% high and 3% (34 cases); dielectric constant κ 3% low and 37% (76 cases); Tauc gap 13% low and 23% (31 cases, and 1 with no value). Over amorphous materials of all sorts, they were 1% high and 2% for 50 bond lengths, and 1% high and 13% for 53 coordination numbers. No formation energy or thermal conductivity was compared. Those cases had ε∞ from VASP's finite field at one k-point, so the index and κ with our DFT code's ε∞ haven't been compared with measurements.", "properties": {"density": {"bar": "met", "least_change_taken_as_resolved": "12%"}, "Young's modulus": {"bar": "missed, with an error in a change of 21% (23% among films), against a bar of 11% and 64% for predicting no change", "least_change_taken_as_resolved": "26%"}, "refractive index": {"bar": "missed, with an error in a change of 4.1% among films, against a bar of 3.5% and 19% for predicting no change", "least_change_taken_as_resolved": "7%"}, "dielectric constant κ": {"bar": "missed, with an error in a change of 37% (45% among films), against a bar of 15% and 90% for predicting no change", "least_change_taken_as_resolved": "57%"}, "mean bond length": {"bar": "missed, with an error in a change of 2.7% among films, against a bar of 2% and 22% for predicting no change", "least_change_taken_as_resolved": "4%"}, "mean coordination number": {"bar": "missed, with an error in a change of 13% (15% among films), against a bar of 10% and 69% for predicting no change", "least_change_taken_as_resolved": "17%"}}}, "atoms_in_the_cell": {"Hf": 8, "In": 10, "O": 62, "Sn": 10, "Zn": 11}, "density_g_per_cm3": 7.293, "youngs_modulus_gpa": 133.335, "mean_coordination": 5.59, "mean_bond_length_angstrom": 2.09, "formation_energy_ev_per_atom": -2.209, "static_dielectric_constant": 16.357, "refractive_index": 2.117, "bulk_modulus_gpa": 131.049, "shear_modulus_gpa": 50.11, "electronic_dielectric_constant": 4.313, "hse06_gap_between_levels_at_gamma_ev": 3.027, "failures": [], "structure_from_the_learned_potential": {"cubic_cell_side_angstrom": 10.763, "positions_angstrom": {"Hf": [[3.727, 0.171, 8.086], [7.843, 7.339, 10.573], [6.607, 9.141, 8.124], [1.932, 4.977, 3.901], [4.173, 8.018, 6.296], [7.125, 3.58, 4.15], [5.923, 4.987, 0.877], [7.626, 4.694, 8.008]], "In": [[1.636, 5.342, 7.007], [0.263, 2.043, 4.603], [4.975, 1.806, 2.131], [1.82, 8.167, 8.766], [0.845, 10.302, 6.568], [9.597, 10.321, 9.689], [9.648, 2.956, 10.191], [0.908, 7.854, 3.963], [8.604, 10.104, 4.911], [2.737, 6.019, 0.749]], "O": [[4.179, 1.59, 6.776], [4.615, 0.492, 3.746], [10.499, 8.762, 5.505], [5.09, 9.776, 6.769], [7.861, 8.506, 6.016], [0.484, 4.697, 2.398], [8.32, 7.937, 8.675], [3.593, 1.678, 9.718], [1.679, 0.483, 4.898], [6.969, 1.929, 2.937], [2.639, 3.642, 7.832], [4.323, 5.065, 10.112], [3.058, 3.883, 1.252], [0.442, 10.318, 0.185], [1.15, 9.48, 2.692], [4.72, 6.581, 1.369], [3.167, 4.879, 5.503], [8.615, 5.976, 6.735], [5.754, 2.901, 0.444], [9.996, 1.699, 8.519], [2.607, 6.578, 2.889], [6.94, 5.571, 9.766], [8.777, 10.525, 2.893], [1.666, 5.056, 9.89], [7.272, 0.697, 5.794], [8.515, 1.25, 0.219], [8.088, 10.616, 8.311], [9.911, 0.762, 5.954], [5.601, 4.57, 7.486], [9.466, 4.461, 8.849], [1.724, 0.812, 8.044], [7.358, 2.608, 8.736], [5.613, 0.095, 8.98], [2.856, 1.131, 1.814], [3.115, 9.728, 9.784], [2.646, 9.293, 7.13], [1.644, 7.558, 10.727], [5.493, 2.986, 5.044], [3.172, 8.681, 4.464], [0.051, 1.522, 2.449], [5.919, 4.331, 2.741], [6.459, 8.485, 3.122], [8.05, 3.439, 6.335], [0.378, 3.62, 6.15], [9.969, 7.481, 2.792], [8.297, 5.432, 4.011], [2.013, 2.989, 3.763], [5.932, 0.19, 0.93], [1.002, 2.535, 10.602], [3.751, 9.207, 1.853], [0.346, 6.701, 7.909], [7.436, 6.237, 1.499], [5.673, 7.431, 7.537], [10.691, 9.219, 8.185], [3.12, 6.777, 7.628], [6.151, 8.461, 10.024], [9.642, 6.439, 0.24], [9.132, 2.846, 4.008], [5.183, 6.964, 4.813], [8.904, 3.7, 1.292], [8.579, 9.143, 0.521], [0.695, 6.03, 5.064]], "Sn": [[4.545, 7.724, 3.036], [9.373, 5.636, 2.122], [4.272, 3.539, 6.478], [9.532, 7.75, 7.079], [8.401, 1.589, 7.201], [2.806, 10.508, 3.398], [1.51, 2.71, 1.809], [6.557, 1.412, 10.155], [2.975, 3.543, 9.884], [8.834, 1.797, 2.245]], "Zn": [[7.19, 7.148, 4.503], [10.703, 5.782, 9.634], [10.083, 9.293, 1.82], [7.169, 9.752, 1.887], [9.551, 4.704, 5.529], [0.844, 2.457, 7.644], [4.881, 6.049, 8.585], [1.801, 0.703, 10.147], [1.968, 9.183, 0.871], [5.425, 0.863, 5.411], [4.764, 9.531, 0.126]]}}, "structure_relaxed_by_dft": {"cubic_cell_side_angstrom": 10.762, "positions_angstrom": {"Hf": [[3.735, 0.177, 8.082], [7.83, 7.349, 10.57], [6.62, 9.143, 8.096], [1.931, 4.976, 3.89], [4.173, 8.005, 6.292], [7.136, 3.574, 4.16], [5.924, 4.978, 0.878], [7.616, 4.698, 8.001]], "In": [[1.635, 5.336, 7.003], [0.266, 2.044, 4.608], [4.987, 1.821, 2.143], [1.82, 8.166, 8.762], [0.847, 10.303, 6.573], [9.595, 10.329, 9.69], [9.651, 2.961, 10.189], [0.895, 7.848, 3.962], [8.602, 10.102, 4.91], [2.742, 6.026, 0.74]], "O": [[4.161, 1.59, 6.764], [4.607, 0.505, 3.749], [10.486, 8.762, 5.504], [5.094, 9.766, 6.757], [7.848, 8.528, 6.048], [0.467, 4.691, 2.409], [8.327, 7.933, 8.68], [3.625, 1.679, 9.706], [1.677, 0.479, 4.894], [6.976, 1.918, 2.953], [2.641, 3.641, 7.829], [4.326, 5.057, 10.117], [3.054, 3.887, 1.257], [0.434, 10.315, 0.198], [1.151, 9.477, 2.701], [4.724, 6.58, 1.371], [3.168, 4.879, 5.49], [8.601, 5.983, 6.718], [5.763, 2.906, 0.436], [9.993, 1.699, 8.523], [2.596, 6.582, 2.884], [6.933, 5.574, 9.756], [8.778, 10.53, 2.895], [1.665, 5.051, 9.887], [7.272, 0.698, 5.793], [8.503, 1.256, 0.212], [8.094, 10.615, 8.299], [9.913, 0.764, 5.956], [5.594, 4.56, 7.497], [9.455, 4.466, 8.845], [1.733, 0.808, 8.055], [7.345, 2.608, 8.716], [5.624, 0.093, 8.96], [2.86, 1.127, 1.805], [3.106, 9.739, 9.792], [2.653, 9.292, 7.127], [1.638, 7.555, 10.719], [5.493, 2.98, 5.043], [3.186, 8.675, 4.473], [0.049, 1.521, 2.445], [5.907, 4.296, 2.737], [6.467, 8.496, 3.138], [8.047, 3.443, 6.324], [0.383, 3.622, 6.159], [9.954, 7.483, 2.795], [8.287, 5.424, 4.011], [2.016, 2.982, 3.761], [5.925, 0.202, 0.931], [1.015, 2.525, 10.594], [3.754, 9.204, 1.86], [0.347, 6.696, 7.903], [7.426, 6.23, 1.497], [5.687, 7.42, 7.526], [10.688, 9.219, 8.188], [3.115, 6.772, 7.624], [6.143, 8.458, 10.013], [9.631, 6.442, 0.248], [9.141, 2.851, 4.005], [5.191, 6.949, 4.812], [8.89, 3.702, 1.284], [8.567, 9.149, 0.52], [0.687, 6.025, 5.063]], "Sn": [[4.554, 7.722, 3.038], [9.359, 5.635, 2.124], [4.271, 3.539, 6.469], [9.534, 7.748, 7.08], [8.404, 1.593, 7.196], [2.809, 10.504, 3.395], [1.514, 2.698, 1.807], [6.547, 1.412, 10.146], [2.977, 3.538, 9.879], [8.833, 1.799, 2.239]], "Zn": [[7.194, 7.145, 4.528], [10.7, 5.793, 9.641], [10.078, 9.299, 1.819], [7.165, 9.766, 1.896], [9.565, 4.716, 5.519], [0.847, 2.458, 7.659], [4.89, 6.062, 8.603], [1.817, 0.688, 10.158], [1.961, 9.179, 0.873], [5.425, 0.849, 5.415], [4.763, 9.528, 0.133]]}}, "run_times": ["r²SCAN response to a field in our DFT code, 4 runs (101 to 104 atoms): 33 to 38 s each on one H100."]}